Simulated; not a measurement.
{"formula": "Pd8Al2Sb", "space_group": "Imm2", "property": "plasma frequency and Fermi velocity", "method": {"name": "r²SCAN", "program": "The DFT code and BoltzTraP2 26.3.1", "known_error": "In our tests on 28 metals, its plasma frequencies missed the measured ones by 13% in the median and were mostly too high, most of all in the magnets Fe and FeSn, at 1.7 and 2.6 times the measured."}, "notes": ["BoltzTraP2 interpolated the bands from 4063 irreducible k-points. The sums over the Fermi surface are at 300 K, without spin–orbit coupling. The plasma frequency is Drude's, unscreened. All electrons are taken to have one mean free path λ, which isn't calculated. Correlations that make electrons heavier are left out."], "structure": {"cell": {"a": 4.279, "b": 12.867, "c": 6.214}, "sites": [["Pd", "2a", 0, 0, 0], ["Pd", "2b", 0, 0.5, 0.2155], ["Pd", "4d", 0, 0.1584, 0.6772], ["Pd", "4d", 0, 0.2084, 0.128], ["Pd", "4d", 0, 0.3774, 0.8379], ["Al", "4d", 0, 0.3378, 0.4334], ["Sb", "2a", 0, 0, 0.4165]], "relaxed_in": "r²SCAN", "starting_structure": "a calculated one from the Alexandria database"}, "values": {"plasma_frequency_eV": 4.72, "rms_fermi_velocity_1e5_m_per_s": 5.64, "resistivity_times_mean_free_path_1e-16_ohm_m2": 13.1, "lowest_plasma_frequency_eV": 4.47, "highest_plasma_frequency_eV": 5.14, "resistivity_times_mean_free_path_along_best_axis_1e-16_ohm_m2": 11.4, "resistivity_times_mean_free_path_along_worst_axis_1e-16_ohm_m2": 14.6}, "ground_state": {"method": "r²SCAN", "program": "dft", "energy_above_hull_meV_per_atom": 68, "magnetic_order": "none"}, "notes_on_the_results": {"notes": ["The plasma frequency is 5.14 eV along a, 4.53 along b and 4.47 along c, with a root mean square of 4.72. On their own k-mesh, these sums have 0.42 states per eV and atom at the Fermi level.", "The resistivity times λ is 11.4 × 10⁻¹⁶ Ω m² along a, 13.7 along b and 14.6 along c, with a harmonic mean of 13.1.", "The remaining notes are on the crystal's structure and ground state.", "Another structure of this formula, one from Alexandria in space group C2/m, lies 41 meV per atom below the crystal."]}, "run_times": {"this_property": ["r²SCAN single point with band energies, 14 runs (11 atoms, 243 k-points): from 13 s (bands at 77 k-points) to 71 s (bands at 520 k-points) on 16 vCPUs (Intel Xeon), summing to 11 min.", "BoltzTraP2, band interpolation and Boltzmann transport, 4 runs (11 atoms): from 5 s (5 bands, 77 irreducible k-points) to 15 s (6 bands, 1,331 irreducible k-points) on 4 vCPUs (AMD EPYC), summing to 30 s.", "BoltzTraP2, band interpolation and Boltzmann transport (11 atoms, 6 bands, 4,063 irreducible k-points): 75 s on 32 vCPUs (AMD EPYC).", "Together these used 3.6 vCPU-hours."]}}